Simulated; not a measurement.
{"fragment": "Al(CH3)", "formula": "AlCH3", "covered_by": "P*, 6 in the cell, or 5.9 a nm²", "face": "RhAl(110)", "about": "Part of a network of reactions for the thermal atomic layer deposition of RhAl on itself. The slab was cut from the crystal at rev-vdW-DF2's lattice (a = 2.990 Å), and is 6.4 Å thick, with its lowest 50% of atoms held and Al and Rh outermost. In rev-vdW-DF2 it had the lowest surface energy of 8 endings of 5 low-index faces that aren't polar, each in its smallest cell, at chemical potentials midway between those of the film's equilibria with its two neighbouring solids. In rev-vdW-DF2's tests of this slab with Cl, CO and an adatom, a finer k-mesh than the energies' moved an energy of adsorption by up to 0.04 eV (2.3%), a wider cell (where the site was the same) by 0.009 eV (0.5%), and more held layers by 0.06 eV (3.7%), where the percentages are of those energies' mean size.", "method": "Plane-wave PAW DFT in our DFT code. rev-vdW-DF2 made the structures and vibrations, from starts that learned potentials proposed, and r²SCAN+rVV10, optB88-vdW and RPBE are single points on those structures. optB88-vdW is close kin to rev-vdW-DF2, so their agreement shows little. RPBE has no dispersion, so it binds large fragments too weakly, to the slab and to each other. A star marks what is adsorbed. Energies are electronic, with no zero-point energy unless they say so. PET-MAD ran with D3 dispersion. The slab is Al32Rh32, with its lowest 32 atoms held, in a cell of 1.01 nm² by 25 Å, with a dipole correction. Its k-mesh is 2×2 shifted for structures and 3×3 for energies, which are extrapolated from a Gaussian smearing of 0.2 eV. Each energy had a search for lower electronic states. rev-vdW-DF2's also tested for a magnet, and the other methods have spin only where it found one. In a bond or a structure the slab's atoms are marked (s) and the layer's (l), and z is from the slab's highest atom under the layer alone. Atoms count as bonded within 1.22 times the sum of their covalent radii plus 0.1 Å, and hollows of different stacking aren't told apart. Wavenumbers are with the slab held still, so by the reduced mass the stretch of a bond to one of its atoms is too low, by up to about half where that atom is much the lighter. The layer is held still too, so the stretch of a heavy atom's bond to one of its light atoms can be several times too low. The layer serves as the surface. Its atoms stay near their places in the lowest arrangement found in which all touch the slab, and none of the slab's moves by over about 1.8 Å. Each energy is taken against that layer alone. Whatever the equation names is added to the whole layer. Whether such a layer would form, or last at a process's temperature, isn't tested here.", "the_layer_alone_in_rev-vdW-DF2": {"copies_by_their_bonds": {"P to 1 Al and 1 Rh": 4, "P to 1 Al and 2 Rh": 2}, "contacts_of_bonding_length_between_copies": {"P–P": 5}}, "known_errors": ["Against 9 binding energies of H, O and small molecules on Ru, Rh and Ir, derived from measurements, the mean absolute error was 0.33 eV (29% of the mean size) in rev-vdW-DF2, 0.49 (43%) in r²SCAN+rVV10, 0.33 (29%) in optB88-vdW and 0.29 (25%) in RPBE. In rev-vdW-DF2, all of them were too strong. RPBE's error is mostly that of NH₃ and two alkanes, which it binds too weakly or not at all. In rev-vdW-DF2, 7 differences between them of over 0.2 eV (0.61 on average) were 25% off, and 100% had the right sign. So rev-vdW-DF2 missed our pass mark (0.2 eV and 25%, with differences under 50% off and 85% right in sign). Trends between faces are barely tested. No measured case had a halogen, a precursor or a large ligand, or was on Mo or a compound.", "In all 26 whole reactions that were checked against tabulated enthalpies (of metal halides, carbonyls and RuO₄), all four methods put the way from the gaseous precursor to the film too far uphill, by a mean 1.6 to 1.9 eV a molecule (47% to 57% of the mean size). Their spread doesn't show this error, and how it's shared among the steps is unknown.", "That check is of clean faces. Among spectators only two values were checked, water's binding among O on Ru and CO's barrier to burning among O on Rh (with 0.44 of a layer, against the measured 0.5), and the mean absolute error was 0.18 eV (20% of the mean size) in rev-vdW-DF2, 0.33 (37%) in r²SCAN+rVV10, 0.18 (21%) in optB88-vdW and 0.27 (30%) in RPBE. These are too few for a pass.", "A lower arrangement may exist. A fragment that is no step's reactant has seldom had such a start.", "Of 161 random states and tops on covered faces, a search twice as long from another seed found one lower by over 0.1 eV for 29 (18%), by 1.12 eV at most, and only a higher one for 25. It found one for 1 of the 2 that had none.", "In 14 random cases with no spin in the narrower cells, VASP's r²SCAN+rVV10 gave the saddles' heights over their two ends within 0.008 eV of this program's on average (1.0% of their mean size), and 0.04 eV at worst."], "search": "The learned potential PET-MAD relaxed 40 starts, and then 16 changes to the lowest. Another learned potential relaxed the lowest again, with more starts. DFT relaxed 3 of the proposed structures.", "reaction": "Al(solid) + CH4(g) → Al(CH3)* + 0.5 H2(g)", "its_energy_eV": {"covered": {"rev-vdW-DF2": -0.97, "r²SCAN+rVV10": -1.12, "optB88-vdW": -1.1, "RPBE": -0.49, "range": "0.63 eV, 68% of their mean size (0.15 eV without RPBE)", "signs": "agree"}, "clean": {"rev-vdW-DF2": -0.95, "r²SCAN+rVV10": -1.01, "optB88-vdW": -1.03, "RPBE": -0.64}}, "rise_from_the_clean_face_eV": {"rev-vdW-DF2": -0.01, "r²SCAN+rVV10": -0.1, "optB88-vdW": -0.06, "RPBE": 0.15, "range": "0.25 eV, of values near zero (0.09 eV without RPBE)", "signs": "differ, but only by RPBE's"}, "in_rev-vdW-DF2": {"bonded": "Al to 1 Al and 2 P and 2 Rh", "bonded_on_the_clean_face": "Al to 2 Al and 2 Rh", "bonds_to_the_slab_Å": {"Al1–P(l)": [2.43, 2.43], "Al1–Rh(s)": [2.68, 2.68], "Al1–Al(s)": [2.87]}, "own_bonds_Å": {"Al1–C2": 1.97, "C2–H3": 1.1, "C2–H4": 1.1, "C2–H5": 1.1}, "bader_charge_e": 1.32, "bader_charges_e": {"Al1": 2.02, "C2": -0.72, "H3": 0.01, "H4": 0.01, "H5": 0.01}, "work_function_eV": {"the_layer_alone": 5.18, "with_it": 5.14}, "wavenumbers_cm-1": "88 98 109 196 213 262 619 642 658 1171 1391 1393 2928 3010 3011", "structure_Å": "Al1 0.00 0.00 2.08; C2 1.17 -0.84 3.41; H3 0.81 -0.60 4.43; H4 2.21 -0.49 3.33; H5 1.18 -1.94 3.31; Al(s) 1.53 -1.08 -0.10; Rh(s) 0.71 1.36 -0.12; Rh(s) -1.04 -1.12 -0.12; P(l) -2.31 -0.75 2.04; P(l) -0.06 2.43 2.04"}, "doubts": ["Some of these results are doubtful; see the notes after them."], "notes_on_the_results": {"doubts": ["Al(CH3)* moves an atom of the slab or the layer by 0.88 Å, so it doesn't simply lie on the face as that was cut."]}, "run_times": ["a search for a fragment's layers with the learned potential PET-MAD (82 atoms): 1,605 s on 16 vCPUs (AMD EPYC).", "anneals by molecular dynamics, and relaxations with a learned potential, and not DFT (70 atoms): 127 s on one shared H100.", "relaxations with a learned potential, and not DFT, 2 runs (70 to 75 atoms): 1 to 12 s each on one shared H100.", "rev-vdW-DF2 relaxation of a slab in our DFT code, 8 runs (70 to 75 atoms): 47 to 253 s each on 16 vCPUs (AMD EPYC, Intel Xeon).", "rev-vdW-DF2 single point on a slab in our DFT code, with a search for lower electronic states, 4 runs (70 to 75 atoms): 26 to 472 s each on 16 vCPUs (AMD EPYC, Intel Xeon).", "a search for a fragment's poses with the learned potential PET-MAD (75 atoms): 157 s on 16 vCPUs (AMD EPYC).", "r²SCAN+rVV10 single point on a slab in our DFT code, with a search for lower electronic states, 2 runs (70 to 75 atoms): 92 to 143 s each on 16 vCPUs (AMD EPYC).", "optB88-vdW single point on a slab in our DFT code, with a search for lower electronic states, 2 runs (70 to 75 atoms): 43 to 56 s each on 16 vCPUs (AMD EPYC, Intel Xeon).", "RPBE single point on a slab in our DFT code, with a search for lower electronic states, 2 runs (70 to 75 atoms): 31 to 61 s each on 16 vCPUs (AMD EPYC, Intel Xeon).", "rev-vdW-DF2 force constants of an adsorbate by finite differences in our DFT code (75 atoms): 540 s on 16 vCPUs (Intel Xeon)."]}